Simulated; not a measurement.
{"formula": "NaPbMnO4", "space_group": "Imma", "property": "magnetic ground state among collinear orders", "method": {"name": "r²SCAN+U (U = 1.7 eV on Mn)", "program": "dft", "known_error": "On oxides and halides with a U in our tests, it told rightly whether a magnet has a net moment or is an antiferromagnet in 158 of 184, missed measured ordered moments by 0.3 μB on average, and gave an order to 10 of 11 that really have none. Its competing phases and elements may have used any of our builds. Put on one zero, their energies agreed within 0.13 meV per atom in nine of ten, but about one magnetic run in fifty ended in another state."}, "notes": ["The moments are spins alone, and a site's is that within a sphere whose radius is about 0.4 of its atom's shortest bond.", "The values with spin–orbit coupling rest on a further run, with no atom moved and the spins started along c. All the others leave it out.", "In our tests on oxides, the gap in r²SCAN with a U missed measured ones by 0.5 eV on average, and was about as often too wide as too narrow."], "caution": "Some of these results are doubtful; see the notes after them.", "values": {"magnetic_order": "antiferromagnetic", "kind_of_order_is_decided_in_this_method": true, "net_moment_μB_per_formula_unit": 0.0, "site_moments_μB": {"Mn": [3.41, -3.41]}, "with_spin_orbit": {"sizes_of_spin_moments_μB": {"Mn": 3.41}}, "without_it_on_the_same_k_points": {"sizes_of_spin_moments_μB": {"Mn": 3.41}}, "list_of_orders": [{"order": "the ground state's order (spins opposed in all of the Mn–Mn pairs at 2.97 Å, all at 5.85 Å and none at 6.53 Å)", "energy_meV_per_magnetic_atom": -24}, {"order": "spins opposed in all of the Mn–Mn pairs at 2.97 Å, half at 5.85 Å and all at 6.53 Å", "energy_meV_per_magnetic_atom": -23}, {"order": "spins opposed in all of the Mn–Mn pairs at 2.97 Å, none at 5.85 Å and none at 6.53 Å", "energy_meV_per_magnetic_atom": -22}, {"order": "spins opposed in half of the Mn–Mn pairs at 2.97 Å, half at 5.85 Å and all at 6.53 Å", "energy_meV_per_magnetic_atom": -12.3}, {"order": "parallel spins", "energy_meV_per_magnetic_atom": 0}]}, "structure": {"cell": {"a": 5.936, "b": 6.528, "c": 9.7}, "sites": [["Na", "4e", 0, 0.25, 0.6493], ["Pb", "4a", 0, 0, 0], ["Mn", "4c", 0.25, 0.25, 0.25], ["O", "8h", 0, 0.0533, 0.2325], ["O", "8i", 0.2366, 0.25, 0.0099]], "relaxed_in": "r²SCAN+U (U = 1.7 eV on Mn)", "starting_structure": "a calculated one from the Alexandria database"}, "ground_state": {"method": "r²SCAN+U", "program": "dft", "energy_above_hull_meV_per_atom": 102}, "notes_on_the_results": {"notes": ["By their coarse meshes of k-points, the list's energies can be several meV off.", "Spins are opposed in all of the Mn–Mn pairs at 2.97 Å. The spins form alternating (101) layers, 2.5 Å apart.", "This is the lowest state found from nine collinear starts. The list's distances and energies, per Mn, are from rougher runs with fewer k-points, on the structure relaxed from parallel spins. With the full k-points, and relaxed only where that promised a gain, this state lies 24 meV per Mn below parallel spins. Relaxing this order promised next to no gain, so its structure is the one to which the parallel start relaxed. The list leaves out further states, from −12.2 up.", "The electrons with a U may settle in several states, and this is the lowest that a search found in this cell."]}}